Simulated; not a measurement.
{"formula": "Sc6GaSb2", "space_group": "P-62m", "property": "a calculation that gave no result", "of": {"calculation": "magnetocrystalline anisotropy", "settings": {"functional": "r2SCAN", "self-consistent": false}}, "method": {"name": "magnetocrystalline anisotropy, for the crystal as relaxed in r²SCAN", "program": "dft"}, "notes": ["The remaining notes are on the crystal's structure and ground state.", "r²SCAN can give a metal moments that are too large, or that the real one lacks, and can choose the wrong order."], "structure": {"cell": {"a": 7.584, "c": 4.136}, "sites": [["Sc", "3f", 0.4038, 0, 0], ["Sc", "3g", 0.7598, 0, 0.5], ["Ga", "1a", 0, 0, 0], ["Sb", "2d", "1/3", "2/3", 0.5]], "relaxed_in": "r²SCAN", "starting_structure": "a calculated one from the Alexandria database"}, "ground_state": {"method": "r²SCAN", "program": "dft", "energy_above_hull_meV_per_atom": 0, "magnetic_order": "ferromagnetic"}, "notes_on_the_results": {"notes": ["The anisotropy is not settled, since the spins' response to spin–orbit coupling could not be solved."]}, "run_times": {"this_calculation": ["r²SCAN single point with force-theorem magnetic anisotropy, stopped by an error (9 atoms, 225 k-points, spin-polarised): 30 s on 16 vCPUs (AMD EPYC)."]}}